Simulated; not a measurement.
{"formula": "Rb2S", "space_group": "Pnma", "property": "orbital make-up of the electronic states", "method": {"name": "r²SCAN+rVV10, with Löwdin's projections of the states", "program": "our DFT code", "known_error": "In our tests on 61 crystals, our DFT code and VASP agreed within 0.05 eV on a centre and 1 point on a share nine times in ten, but another choice of orbitals often changes a share by 10 to 60% of itself, and typically moves a centre by 0.1 eV, or by 0.3 for an early metal's d and 0.7 for a metal's p."}, "notes": ["Our DFT code projects the states on free atoms' orbitals, made orthogonal by Löwdin's method, and our own script averages over energy, so counts and shares are approximate.", "A shell's centre is the mean energy of the middle 80% of its filled states, over all its element's atoms, and its marks are the means around their 10% and 90% points. Its count includes its share of the bonds, so a formally empty shell has one too.", "Energies are from the valence-band top, and states are counted down to −17 eV. A shell may have gaps between its marks, so its centre is a mean and needn't be a level. Weight in a distant band can pull a mark far out, and the centre too.", "The shares of the highest filled and the lowest empty state are means over any states that are degenerate with them. Those within 0.3 eV can differ, since a flatter band nearby can outweigh that state.", "These states are calculated without spin–orbit coupling, which would split Rb 4p.", "The remaining notes are on the crystal's structure and ground state.", "The gap in r²SCAN+rVV10 is typically 20 to 30% too narrow, by our tests."], "caution": "Some of these results are doubtful; see the notes after them.", "structure": {"cell": {"a": 8.141, "b": 5.066, "c": 9.916}, "sites": [["Rb", "4c", 0.0254, 0.25, 0.1759], ["Rb", "4c", 0.1501, 0.25, 0.5743], ["S", "4c", 0.2473, 0.25, 0.889]], "relaxed_in": "r²SCAN+rVV10", "starting_structure": "a calculated one from the Materials Project"}, "values": {"filled_shells": {"Rb 4p": {"electrons_per_atom": 6.0, "centre_eV": -10.81, "lower_mark_eV": -11.3, "upper_mark_eV": -10.3}, "S 3p": {"electrons_per_atom": 5.4, "centre_eV": -0.37, "lower_mark_eV": -0.7, "upper_mark_eV": -0.2}}, "shares_within_0.3_eV_of_the_valence_band_top_percent": {"S 3p": 94, "the rest": 6}, "shares_within_0.3_eV_of_the_conduction_band_bottom_percent": {"S 3p": 4, "the rest": 96}, "shares_of_the_highest_filled_state_percent": {"S 3p": 96, "the rest": 4}, "shares_of_the_lowest_empty_state_percent": {"the rest": 100}}, "ground_state": {"method": "r²SCAN+rVV10", "program": "our DFT code", "energy_above_hull_meV_per_atom": 0, "magnetic_order": "none"}, "notes_on_the_results": {"notes": ["The highest energy at which Rb 4p holds most of the states is −10.37 eV, and the next band begins 0.20 eV above that.", "The rest of the states lies in shells that aren't named, such as most elements' outer s, or in no orbital, as between the atoms. At the conduction-band bottom it is so large that the named shells are a poor description. Most metals' empty p shells aren't projected on, so their neighbours' counts and shares take in part of that weight."]}, "run_times": {"this_property": ["Our DFT code, r²SCAN+rVV10 single point with density of states (12 atoms, 45 k-points, 462-point k-mesh for the density of states): 24 s on 16 vCPUs (AMD EPYC)."]}}